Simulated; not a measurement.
{"formula": "ZrNiRhZn", "space_group": "I-4m2", "property": "orbital make-up of the electronic states", "method": {"name": "r²SCAN, with Löwdin's projections of the states", "program": "our DFT code", "known_error": "In our tests on 61 crystals, our DFT code and VASP agreed within 0.05 eV on a centre and 1 point on a share nine times in ten, but another choice of orbitals often changes a share by 10 to 60% of itself, and typically moves a centre by 0.1 eV, or by 0.3 for an early metal's d and 0.7 for a metal's p."}, "notes": ["Our DFT code projects the states on free atoms' orbitals, made orthogonal by Löwdin's method, and our own script averages over energy, so counts and shares are approximate.", "A shell's centre is the mean energy of the middle 80% of its filled states, over all its element's atoms, and its marks are the means around their 10% and 90% points. Its count includes its share of the bonds, so a formally empty shell has one too.", "In our tests against measurement (in arXiv:1505.05245 and arXiv:2007.11150), r²SCAN put the d states of Zn and Cd 1.6 to 3.2 eV too high.", "Energies are from the Fermi level, and states are counted down to −12 eV, or −17 for Zr 4d and Zn 3d. A shell may have gaps between its marks, so its centre is a mean and needn't be a level. Weight in a distant band can pull a mark far out, and the centre too.", "Densities of states are of both spins, and are converged to about 5%, except beside narrow peaks and in dips. Those at the Fermi level are averaged over about 0.1 eV, so beside a steep edge they take in its tail.", "The rest of the states lies in shells that aren't named, such as most elements' outer s, or in no orbital, as between the atoms. Most metals' empty p shells aren't projected on, so their neighbours' counts and shares take in part of that weight."], "structure": {"cell": {"a": 4.084, "c": 7.03}, "sites": [["Zr", "2a", 0, 0, 0], ["Ni", "2c", 0, 0.5, 0.25], ["Rh", "2d", 0, 0.5, 0.75], ["Zn", "2b", 0, 0, 0.5]], "relaxed_in": "r²SCAN", "starting_structure": "a calculated one from the Alexandria database"}, "values": {"filled_shells": {"Zr 4d": {"electrons_per_atom": 3.2, "centre_eV": -2.86, "lower_mark_eV": -5.6, "upper_mark_eV": -0.6}, "Ni 3d": {"electrons_per_atom": 8.9, "centre_eV": -2.08, "lower_mark_eV": -3.3, "upper_mark_eV": -1.3}, "Rh 4d": {"electrons_per_atom": 8.5, "centre_eV": -2.89, "lower_mark_eV": -4.6, "upper_mark_eV": -1.4}, "Zn 3d": {"electrons_per_atom": 9.9, "centre_eV": -7.35, "lower_mark_eV": -7.5, "upper_mark_eV": -7.0}}, "states_at_the_fermi_level_per_eV_per_atom": 0.34, "mean_states_per_eV_per_atom_in_ranges_from_the_fermi_level": {"−1.5 to 0 eV": 0.64, "−0.3 to 0 eV": 0.34, "0 to 0.3 eV": 0.42, "0 to 1.5 eV": 0.55}, "shares_at_the_fermi_level_percent": {"Zr 4d": 39, "Ni 3d": 17, "Rh 4d": 15, "Zn 3d": 1, "the rest": 28}, "states_at_the_fermi_level_per_eV_per_atom_of_its_element": {"Zr 4d": 0.53, "Ni 3d": 0.24, "Rh 4d": 0.2, "Zn 3d": 0.009}}, "ground_state": {"method": "r²SCAN", "program": "our DFT code", "energy_above_hull_meV_per_atom": 52, "magnetic_order": "none"}, "notes_on_the_results": {"notes": ["Within 1.5 eV of the Fermi level the density of states, per eV and atom and averaged over about 0.1 eV, is highest (1.75) at the lower end of that range. Within 1.5 eV of the Fermi level it is lowest (0.17) at +1.45 eV."]}, "run_times": {"this_property": ["Our DFT code, r²SCAN single point with density of states (4 atoms, 10×10×10 k-mesh, 19×19×19 k-mesh for the density of states): 50 s on 4 vCPUs (AMD EPYC)."]}}